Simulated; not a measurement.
{"film": "amorphous In–Ga–Zn oxide (In:Ga:Zn = 1:1:4)", "defect": "an oxygen vacancy", "method": "Plane-wave PAW DFT in VASP 6.6.1, with the potentials In_d, Ga_d_GW, Zn, O and H, at 450 eV, in a periodic amorphous cell of about 72 metal atoms, made self-consistent at the one k-point (¼, ¼, ¼). Each run begins with a rough one in PBEsol, which in a charged cell gives a BRMIX warning, as it starts from neutral atoms. Every run is a single point at a structure that r²SCAN relaxed in our DFT code, in a cell that a learned potential had quenched. A defect's structure is a minimum from a search about one site. It needn't be the lowest there, nor its charge the stable one. The cell has one defect for about 100 O, and a uniform background cancels any charge. Its O are matched to the perfect film's by the least movement, which also names any vacant site, and a distance from the defect is from the nearest of that site and its H. The O K edge is the absorption of X-rays by one O's 1s electron, in the dipole approximation, as the mean of three polarisations. The cell is made self-consistent, without spin, with a whole 1s electron or half of one taken from that O and from the cell, in the meta-GGA r²SCAN or LAK. With that density held, the empty levels are found at four special k-points. A line's energy is its level, plus the cost in total energy of the whole hole in the same functional, plus one constant for each method, which puts crystalline ZnO's highest peak at 537.6 eV, the median of seven published spectra, which span 1.1 eV. Lines are Gaussians, 1 eV wide at half height, and there are no vibrations or excitations of a second electron. Everything is for 528 to 548 eV. The edge is where the cross-section first reaches 0.25 Mb, the mean energy is weighted by it, and a peak is a maximum that stands out by 3% of the highest. An initial-state shift is the depth of r²SCAN's 1s level with no hole, less the mean in the perfect cell. For that, the levels of the half of the atoms that lie furthest from the defect are aligned with the perfect cell's. The O is the hydroxyl's, or at a vacancy the one within 4 Å whose level the vacancy changes most, up or down. It's compared with the O at the same site of the perfect film. A film's spectrum would be the mean over all its O. In, Ga and Zn count as bonded to O within 2.65, 2.35 and 2.5 Å, and to H within 2.45, 2.2 and 2.25, and H to O within 1.3.", "film's_making": "The film is modelled by 6 cubic, periodic and stoichiometric cells of 156 atoms, with no surface and no hydrogen of their own. A learned potential cooled each from a melt, at 10 K/ps from 1,900 to 700 K, at no pressure. 2 more of this film's cells were dropped for beginning to crystallise. r²SCAN relaxed the cells to zero pressure, though a cube keeps a shear stress of about 1 GPa, and aged them: it put a vacancy (neutral, and +2) or a proton at each O, or a hydride beside each metal atom, relaxed, undid that and relaxed again, and kept any form that was over 0.04 eV lower with no O–O or metal–metal bond. A wider search can still find lower ones. A sputtered or ALD film isn't made so, and its structure may differ.", "known_errors": "At three sites in r²SCAN with a whole hole, a 3×3×3 mesh in place of the four k-points changed the cross-section by 1% on average, and moved the edge and peaks by at most 0.1 eV, though a faint peak can come or go. No larger cell was tried, and no second code has repeated a spectrum.", "lab_check": "Six measured peaks of crystalline β-Ga₂O₃, In₂O₃ and Mg(OH)₂ were compared with our nearest ones. On the scale that we had fixed beforehand, from the highest peaks of ZnO and MgO, r²SCAN's with a whole hole were 1.0 eV off on average, or 30% of the peaks' spacing, which misses our bar of 15%. That matched different peaks of MgO, so after seeing the spectra we set the scale here on ZnO alone. On it the miss is 0.5 eV (15%) with a whole hole in either functional, which is no fresh test. Half a hole does as well on the oxides, but gives no separate first peak in the hydroxide. The heights weren't checked, and we found no measured spectrum of a film like these or of a defect.", "series": "O K edges: oxygen vacancies in amorphous In–Ga–Zn oxide (In:Ga:Zn = 1:1:4)", "cell": {"name": "cell 2, site 119", "atoms_with_no_defect": "In12 Ga12 Zn48 O84", "side_Å": 12.43, "film's_density_g/cm³": 5.7}, "charge": "0", "metals_about_the_vacant_site_in_the_perfect_film": "In2Zn2", "atoms_within_4_Å_of_the_defect_or_described_below,_by_their_numbers_in_this_cell,_xyz_in_Å": "the vacant site: 0.00 0.00 0.00; In 0: 0.35 -0.49 -1.73; In 2: 0.21 2.13 0.38; Zn 69: 1.38 -1.33 1.47; O 136: -0.46 2.01 -1.79; O 94: 0.71 -2.65 0.19; O 125: -1.81 -1.16 -1.98; Zn 51: -2.89 -0.60 -0.47; O 79: 0.02 -0.75 2.92; O 111: 2.33 2.09 0.23; O 153: -1.79 2.45 1.00; O 114: -2.96 -0.34 1.41; O 103: 2.68 -0.48 -1.93; O 113: 3.07 -0.28 1.34; Zn 45: -1.81 -1.43 2.56; O 139: 0.85 2.09 2.73; Ga 13: -2.29 2.06 -2.12; In 7: 3.74 0.53 -0.46; Ga 18: -2.97 1.40 1.94; Zn 61: -0.36 1.02 3.74; O 154: -3.55 1.10 -1.20; O 123: 0.34 -0.67 -3.91", "about_this_form": ["In r²SCAN this form's highest filled level lies over the conduction edge or within 0.3 eV of it, so in a larger cell the band may take its electrons."], "O": "atom 136", "is": "the most changed O within 4 Å", "neighbours_(and_how_many_O_each_metal_has)": "Ga at 1.86 Å (4 O), Zn at 1.93 Å (4 O), In at 2.28 Å (5 O), In at 2.63 Å (4 O)", "from_the_defect_Å": 2.73, "in_the_perfect_film": "Ga at 1.82 Å (4 O), Zn at 1.88 Å (4 O), In at 2.21 Å (6 O)", "moved_from_there_Å": 0.22, "initial-state_shift_in_r²SCAN_eV": 0.56, "of_which_the_change_from_the_perfect_film_eV": 0.52, "absorption_in_the_perfect_film": {"cross-section_in_Mb_at_every_0.5_eV_from_528_eV": {"r²SCAN, whole hole": "0.00 0.00 0.00 0.00 0.00 0.00 0.02 0.07 0.17 0.35 0.62 0.86 1.04 1.15 1.07 0.95 0.91 0.91 0.90 0.91 0.77 0.56 0.46 0.43 0.40 0.41 0.40 0.36 0.35 0.37 0.37 0.38 0.41 0.38 0.31 0.28 0.29 0.30 0.31 0.33 0.34", "r²SCAN, half a hole": "0.00 0.00 0.00 0.00 0.00 0.02 0.04 0.10 0.18 0.31 0.45 0.63 0.88 1.09 1.08 1.04 1.10 1.14 1.16 1.21 1.02 0.81 0.73 0.63 0.56 0.52 0.48 0.46 0.47 0.46 0.46 0.50 0.48 0.38 0.34 0.34 0.34 0.34 0.35 0.37 0.36", "LAK, whole hole": "0.00 0.00 0.00 0.00 0.00 0.01 0.03 0.08 0.17 0.36 0.65 0.88 1.04 1.14 1.05 0.92 0.88 0.87 0.86 0.88 0.76 0.56 0.44 0.40 0.38 0.40 0.39 0.35 0.33 0.35 0.36 0.37 0.40 0.38 0.31 0.28 0.28 0.29 0.31 0.33 0.33"}, "peaks_in_eV_(and_Mb)": {"r²SCAN, whole hole": "534.5 (1.15), 544.1 (0.41)", "r²SCAN, half a hole": "534.7 (1.11), 537.4 (1.21), 543.6 (0.50)", "LAK, whole hole": "534.5 (1.14), 544.1 (0.40)"}, "edge_eV": {"r²SCAN, whole hole": 532.27, "r²SCAN, half a hole": 532.27, "LAK, whole hole": 532.24}, "mean_energy_eV": {"r²SCAN, whole hole": 538.32, "r²SCAN, half a hole": 538.64, "LAK, whole hole": 538.27}}, "absorption_with_the_defect": {"cross-section_in_Mb_at_every_0.5_eV_from_528_eV": {"r²SCAN, whole hole": "0.00 0.00 0.00 0.00 0.00 0.01 0.06 0.20 0.42 0.59 0.70 0.83 1.00 1.14 1.15 1.09 1.02 0.96 0.94 0.82 0.61 0.47 0.38 0.32 0.27 0.27 0.27 0.28 0.31 0.34 0.34 0.36 0.37 0.35 0.31 0.30 0.30 0.28 0.27 0.29 0.32", "r²SCAN, half a hole": "0.00 0.00 0.00 0.00 0.01 0.06 0.16 0.31 0.43 0.47 0.53 0.68 0.95 1.19 1.23 1.24 1.30 1.37 1.30 1.05 0.82 0.68 0.56 0.43 0.37 0.34 0.33 0.37 0.41 0.41 0.42 0.45 0.42 0.36 0.34 0.34 0.31 0.29 0.30 0.32 0.36", "LAK, whole hole": "0.00 0.00 0.00 0.00 0.00 0.01 0.07 0.24 0.45 0.59 0.70 0.84 1.01 1.14 1.12 1.04 0.96 0.92 0.89 0.77 0.58 0.45 0.36 0.30 0.26 0.26 0.26 0.26 0.29 0.33 0.33 0.34 0.37 0.35 0.30 0.30 0.30 0.27 0.27 0.30 0.32"}, "peaks_in_eV_(and_Mb)": {"r²SCAN, whole hole": "534.7 (1.16), 544.0 (0.37)", "r²SCAN, half a hole": "536.6 (1.37), 543.5 (0.45)", "LAK, whole hole": "534.6 (1.15), 544.1 (0.37)"}, "edge_eV": {"r²SCAN, whole hole": 531.61, "r²SCAN, half a hole": 531.3, "LAK, whole hole": 531.53}, "mean_energy_eV": {"r²SCAN, whole hole": 537.85, "r²SCAN, half a hole": 538.01, "LAK, whole hole": 537.8}}, "change_from_the_perfect_film_eV": {"edge": {"r²SCAN, whole hole": -0.66, "r²SCAN, half a hole": -0.96, "LAK, whole hole": -0.71}, "mean energy": {"r²SCAN, whole hole": -0.46, "r²SCAN, half a hole": -0.64, "LAK, whole hole": -0.47}}, "run_times": ["r²SCAN ground state, with core levels and field gradients, in VASP, 2 runs (155 to 156 atoms): 585 to 633 s each on 16 vCPUs (AMD EPYC, Intel Xeon).", "r²SCAN single point with a core hole, and its absorption at that density, in VASP, 2 runs (155 to 156 atoms): 1,485 to 1,742 s each on 16 vCPUs (AMD EPYC).", "r²SCAN single point with half a core hole, and its absorption at that density, in VASP, 2 runs (155 to 156 atoms): 1,229 to 1,512 s each on 16 vCPUs (AMD EPYC, Intel Xeon).", "LAK single point with a core hole, and its absorption at that density, in VASP, 2 runs (155 to 156 atoms): 1,590 to 1,989 s each on 16 vCPUs (AMD EPYC, Intel Xeon).", "LAK ground state, with core levels and field gradients, in VASP, 2 runs (155 to 156 atoms): 452 to 505 s each on 16 vCPUs (Intel Xeon)."]}